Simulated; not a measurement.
{"subject": "a clean grain boundary", "material": "Al (fcc)", "boundary": "Σ3 (55-7)/(-1-13)[1-10] asymmetric tilt boundary", "method": "Plane-wave PAW DFT in our DFT code, at 0 K, without vibrations or spin–orbit coupling. The cell is a periodic bicrystal of 71 atoms, with two equivalent boundaries about 15 Å apart. r²SCAN relaxed its atoms (to 0.01 eV/Å, from a shaken start in place of the program's test for saddles) and its third vector, with the other two held at r²SCAN's bulk lattice. The boundary's energy is the bicrystal's excess over the perfect crystal, on the same k-points in the plane. The work of separation is the energy to part one boundary into two faces in the same repeat, so it has no plastic work and no larger reconstruction. The faces are as the cut leaves them, and may keep part of the boundary. r²SCAN relaxed the faces on a coarser mesh, and their energy is on the bicrystal's. The values in PBEsol and RPBE are single points on r²SCAN's structures, scaled evenly to each method's own bulk volume. The bicrystal's mesh has 136 k-points, a Gaussian smearing of 0.15 eV is extrapolated to none, and the smooth cutoff's middle is 450 eV in r²SCAN, 450 eV in PBEsol and 450 eV in RPBE. The search for lower electronic states was on for these energies.", "search": "Potentials only proposed the structures. 2,466 trials, many with annealing, varied the grains' slide and the boundary's number of atoms, in repeats of up to 2 coincidence cells. Most ran on the learned potential NEP89, and the learned potential PET-MAD ranked the best. The first two searches, which were independent, ended on the same energy. r²SCAN relaxed 6 candidates, and this is the lowest that ended soundly, or the simplest within 0.003 J/m² plus 0.7% of it. The cut is the weakest that the potential found among 43 flat and wavy ones, with the two weakest compared in r²SCAN.", "lab_check": "This sort missed its lab check, of clean boundaries in metals. The median of three of our higher-energy boundaries stood for a polycrystal. The energies were measured hot, and ours are at 0 K. Works of separation are unchecked.", "our_tests": "These are of samples from all our crystals. Of 62 boundaries searched again, about three times as long and from other seeds, 4 fell by 3 to 5% in energy and no other by over 1%. In 30, grains 1.7 times as thick changed the energy by 1.3% on average (at most 6.5%), and the excess volume by 0.03 Å (10% of its mean). Relaxing 13 again, with no symmetry and the program's own tolerances and test for saddles, left 12 within 0.5%, while one grain of the other transformed. On six, VASP's r²SCAN was within 3% of our DFT code's in the work of separation, and in the energy within 4%, or 0.003 J/m² for a twin of 0.02.", "doubts": ["Some of these results are doubtful; see the notes after them."], "geometry": {"disorientation_deg": 60.0, "lower_grain's_directions": {"x": "[1-10]", "y": "[-7 -7 -10]"}, "r²SCAN_lattice_constants_A": [3.995, 3.995, 3.995], "in_series": ["the misorientation of the (111) twin, on other planes through [1-10], at 80.0° (the plane's inclination to (111))"]}, "boundary_energy_J_m2": {"r²SCAN": 0.518, "PBEsol": 0.42, "RPBE": 0.375}, "work_of_separation_J_m2": {"r²SCAN": 1.59, "PBEsol": 1.76, "RPBE": 1.32}, "agreement": "The methods agree on the sign of the boundary's energy, and span 28% of r²SCAN's value. The methods agree on the sign of the work of separation, and span 28% of r²SCAN's value.", "r²SCAN_plain_faces": {"about": "r²SCAN relaxed the perfect crystal's slab, 14 Å thick or more and in its smallest repeat, at the flat cut on this plane that the potential found weakest. Where the grains' planes differ, it's the mean of their two slabs. The work to those faces is the work of that cleaving less the boundary's energy.", "work_of_cleaving_the_perfect_crystal_J_m2": 2.09, "work_of_separation_to_those_faces_J_m2": 1.57}, "r²SCAN_form": {"about": "A bond joins atoms within 3.41 Å. An atom is disturbed if its nearest shells, of twelve or more atoms, lie, as a root mean square, over a tenth of the shortest bond from their places in either grain. A hole's radius is the distance from its middle to the nearest nucleus. Counts are for one boundary.", "excess_volume_A3_per_A2": 0.31, "repeat_in_coincidence_cells": 1, "repeat's_area_A2": 39.7, "the_boundary's_plane_is": "no mirror or glide plane", "disturbed_atoms_per_nm2": 32.8, "net_bonds_missing_per_nm2": 5.0, "bonds_cut_in_separation_per_nm2": 45.3, "shortest_distances_A": {"bicrystal": {"Al–Al": 2.69}, "bulk": {"Al–Al": 2.82}}, "roomiest_hole's_radius_A": {"bicrystal": 2.16, "bulk": 2.0}}, "r²SCAN_sites": {"about": "The 12 most disturbed of the boundary's unlike sites, and then the bulk's.", "columns": ["element", "height_over_the_boundary_A", "in_each_repeat", "bonds", "shortest_bond_A", "mean_bond_A", "voronoi_volume_A3"], "rows": [["Al", 0.41, 1, 11, 2.69, 2.82, 16.5], ["Al", -1.24, 1, 11, 2.71, 2.83, 16.8], ["Al", -0.06, 1, 11, 2.73, 2.84, 16.8], ["Al", -0.72, 1, 12, 2.7, 2.86, 16.2], ["Al", 1.59, 1, 11, 2.71, 2.79, 16.0], ["Al", 1.47, 1, 11, 2.71, 2.82, 16.6], ["Al", 2.66, 1, 11, 2.73, 2.81, 16.4], ["Al", -0.03, 1, 13, 2.82, 2.97, 17.8], ["Al", 1.12, 1, 13, 2.81, 2.95, 17.5], ["Al", -1.87, 1, 11, 2.69, 2.76, 15.5], ["Al", -1.74, 1, 13, 2.79, 2.96, 17.6], ["Al", -3.01, 1, 11, 2.7, 2.77, 15.6], ["Al", "bulk", null, 12, 2.82, 2.82, 15.9]]}, "r²SCAN_other_forms": [{"repeat_in_coincidence_cells": 1, "boundary_energy_J_m2": 0.521, "excess_volume_A3_per_A2": 0.3}, {"repeat_in_coincidence_cells": 2, "boundary_energy_J_m2": 0.602, "excess_volume_A3_per_A2": 0.34}], "r²SCAN_structure": {"about": "The relaxed bicrystal, in Cartesian Å. One boundary lies at z = 14.56, and the other at about 2.", "cell": [[2.825, 0.0, 0.0], [-1.412, 14.052, 0.0], [-1.412, 1.703, 29.119]], "atoms": ["Al 2.12 3.80 0.11", "Al 0.71 8.71 0.47", "Al 2.12 6.39 1.18", "Al 0.71 1.73 1.62", "Al -0.71 10.94 1.64", "Al 0.71 13.40 2.30", "Al 2.12 3.92 2.82", "Al -0.71 8.67 3.33", "Al 0.71 6.27 3.46", "Al 0.71 11.05 4.05", "Al -0.71 13.44 4.60", "Al 2.12 1.77 4.62", "Al 0.71 4.17 5.27", "Al -0.71 6.62 5.74", "Al 0.71 9.02 5.96", "Al -0.71 11.42 6.50", "Al 0.71 13.85 6.91", "Al 0.71 2.20 7.20", "Al -0.71 4.61 7.70", "Al 0.71 7.03 8.07", "Al -0.71 9.44 8.45", "Al 0.71 11.86 8.95", "Al -0.71 14.26 9.24", "Al 2.12 2.64 9.65", "Al 0.71 5.03 10.19", "Al -0.71 7.43 10.41", "Al 0.71 9.88 10.88", "Al -0.71 12.28 11.52", "Al 0.71 14.67 11.55", "Al 0.71 3.00 12.10", "Al 0.71 7.78 12.69", "Al -0.71 5.39 12.82", "Al -0.71 10.14 13.32", "Al -0.71 14.70 13.84", "Al -0.71 3.11 14.50", "Al 0.71 12.32 14.53", "Al -0.71 7.67 14.97", "Al 0.71 5.35 15.68", "Al -0.71 10.25 16.03", "Al -2.12 14.91 16.15", "Al -0.71 12.76 17.15", "Al -0.71 3.40 17.22", "Al 0.71 8.10 17.27", "Al -0.71 5.94 18.29", "Al 0.71 10.65 18.43", "Al 0.71 1.28 18.48", "Al -2.12 13.19 19.60", "Al 0.71 3.84 19.61", "Al -0.71 8.52 19.65", "Al 0.71 6.38 20.78", "Al -0.71 11.07 20.83", "Al -0.71 1.71 20.85", "Al -0.71 4.27 22.02", "Al -0.71 13.62 22.02", "Al 0.71 8.94 22.05", "Al -0.71 6.82 23.21", "Al 0.71 2.13 23.24", "Al -2.12 11.49 23.25", "Al -2.12 14.04 24.42", "Al 0.71 4.69 24.43", "Al -0.71 9.37 24.49", "Al 0.71 7.24 25.62", "Al -0.71 11.91 25.66", "Al -0.71 2.57 25.66", "Al -0.71 14.47 26.78", "Al -0.71 5.11 26.84", "Al -2.12 9.81 26.97", "Al -0.71 7.65 27.99", "Al -2.12 12.36 28.05", "Al 0.71 3.00 28.12", "Al -2.12 14.90 29.12"]}, "notes_on_the_results": {"doubts": ["A lower candidate was set aside, since its grains had distorted to their middles or its relaxation hadn't ended."]}, "run_times": ["search for the boundary's low forms, on the learned potential NEP89 (in LAMMPS) and the learned potential PET-MAD, 2 runs: 590 to 730 s each on 16 vCPUs (Intel Xeon).", "r²SCAN relaxation of the bulk, in our DFT code (1 atoms): 8 s on 16 vCPUs (AMD EPYC).", "r²SCAN relaxation of one form of the boundary, with single points of it and of the perfect crystal, in our DFT code, 5 runs (70 to 75 atoms): 134 to 1,250 s each on 16 vCPUs (AMD EPYC, AMD EPYC 9755, Intel Xeon, Intel Xeon 6975P-C).", "r²SCAN relaxation of one form of the boundary, with single points of it and of the perfect crystal, in our DFT code (134 atoms): 237 s on 32 vCPUs (AMD EPYC).", "r²SCAN single points of the bicrystal and the perfect crystal, in our DFT code, 2 runs (70 to 71 atoms): 711 to 1,090 s each on 16 vCPUs (Intel Xeon, Intel Xeon Platinum 8259CL).", "search for the weakest cut, on the learned potential PET-MAD (71 atoms): 48 s on 16 vCPUs (Intel Xeon).", "r²SCAN relaxation and single point of the cleaved cell, in our DFT code, 3 runs (35 to 71 atoms): 66 to 264 s each on 16 vCPUs (AMD EPYC).", "PBEsol relaxation of the bulk, in our DFT code (1 atoms): 8 s on 16 vCPUs (AMD EPYC).", "PBEsol single points of the bicrystal and the perfect crystal, in our DFT code (71 atoms): 470 s on 16 vCPUs (AMD EPYC 9755).", "PBEsol single point of the cleaved cell, in our DFT code (71 atoms): 167 s on 16 vCPUs (AMD EPYC).", "RPBE relaxation of the bulk, in our DFT code (1 atoms): 9 s on 16 vCPUs (AMD EPYC).", "RPBE single points of the bicrystal and the perfect crystal, in our DFT code (71 atoms): 462 s on 16 vCPUs (Intel Xeon 6975P-C).", "RPBE single point of the cleaved cell, in our DFT code (71 atoms): 279 s on 16 vCPUs (Intel Xeon).", "r²SCAN single points of the bicrystal and the perfect crystal, in our DFT code (134 atoms): 373 s on 32 vCPUs (Intel Xeon).", "search for the perfect crystal's weakest flat cut, on the learned potential PET-MAD (35 atoms): 30 s on 8 vCPUs (AMD EPYC).", "r²SCAN relaxation and single point of the cleaved cell, in our DFT code (12 atoms): 102 s on 8 vCPUs (Intel Xeon)."]}